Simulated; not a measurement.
{"material": "amorphous Zr₀.₉Si₀.₁O₁.₇₁N₀.₁₉ on monolayer WS₂", "family": "amorphous insulators on monolayer channels", "design": {"channel": "WS2", "host": "Zr", "guest": "Si", "share": 0.1, "nitrogen": 0.1}, "what": "one periodic stack of amorphous Zr₀.₉Si₀.₁O₁.₇₁N₀.₁₉ and monolayer WS₂, with two interfaces", "formula": "W12Zr35H8N8O70S24Si4", "method": "A stack is periodic, with one perfect trigonal prismatic sheet of 12 formula units between the two faces of a film of the insulator. The film was melted and quenched alone by the learned potential PET-MAD, with every mass set to 25 u, and four hydrogens on each face, which extra anions balance (two H₂O in an oxide). Restraints kept it within 21 Å, the anions apart, and each hydrogen on an anion near its face. That potential, with D3's dispersion, laid the sheet on the film and set the stack's height. Then r²SCAN+rVV10 relaxed its atoms for up to about eight steps at Γ, and r²SCAN at one other k-point lined up the sheet and the film's middle by the potentials at their atoms. The insulator's edges are medians over 6 cells of the glass alone, which PET-MAD quenched and r²SCAN relaxed. They are from PBE0 with 1/ε∞ of exact exchange, in one snapshot of PET-MAD's zero-point and 300 K vibrations. The sheet is cut from the 2H crystal, as r²SCAN+rVV10 relaxes that. Its edges are the free sheet's in HSE06, each moved as spin–orbit coupling moves r²SCAN's. The code is our DFT code, but for the crystal, the spin–orbit shifts and the glass's ε∞, which are VASP's.", "check_against_measurements": {"summary": "This method failed its check, against 20 barriers for holes by photoemission on MoS₂ and WS₂ of one or more layers. A change of insulator was 1.31 eV off (root mean square), where 0.5 was allowed and predicting no change gives 1.28. The values were 1.0 eV off, and the worst, one each of TiO₂ and ZnO, 2.5 eV. Three changes of channel on silica were 0.95 eV off, against 0.57. Six conduction edges by internal photoemission were from 0.4 eV too low to 1.4 eV too high. These figures are from before hydrogen was tethered to the anions in the melt. The channel's gap, which the barrier for electrons subtracts, is unchecked, as are the density, the permittivity and the bonds.", "properties": {}}, "caveats": ["The barriers rest on the dipoles of the film's faces, which the potential and the assumed amount of hydrogen set, and the standard errors leave that out. The potential feels no long-range field, and nothing keeps a film unpolarised. So a stack's barriers are for the film's middle, between faces whose own can differ by 2 eV. An insulator that is grown on a sheet may meet it quite differently, and its screening of the sheet's gap isn't included.", "A stack has a gap if r²SCAN gives it over 0.3 eV at its one k-point. The others are averaged in, and the mean is unsound if they are the majority.", "By our own rule, a cell is partly crystallised if its cations' strongest Bragg peak is over half a perfect crystal's. Glassy ones have 0.15 to 0.4 of it, and some lie between.", "The hybrid's gaps of these glasses can miss those of real films by about 2 eV either way. Silica's is 9.9 eV against a measured 8.9 (Afanas'ev and Stesmans, 2000).", "The quick quench leaves defects in some films, such as molecules of water, or silicon with under four anions."], "against_photoemission": "This very pair wasn't compared. In the check's ZrO₂ on monolayer WS₂, the barrier for holes is 0.57 eV below one group's measured value. Nitrogen moves the valence edge, and this design may miss by another amount.", "this_stack": {"electron_barrier_ev": 1.288, "hole_barrier_ev": 1.769, "r2scan_gap_at_one_k_point_ev": 2.503}, "mean_of_all_stacks": {"electron_barrier_ev": 1.427, "hole_barrier_ev": 1.63, "percent_with_a_gap": 100.0}, "partly_crystallised": false, "strongest_bragg_peak_of_the_cations": 0.291, "closest_pair_across_without_hydrogen": {"atoms": "S–O", "angstrom": 2.93}, "hydrogens_on_no_anion": 0, "oxygens_with_two_or_more_hydrogens": 0, "silicons_with_under_four_anions": 0, "quench_ps": 13.8, "structure_from_learned_potential": {"lattice_angstrom": [[10.97, 0.0, 0.0], [-5.485, 9.5, 0.0], [0.0, 0.0, 26.661]], "sites_fractional": [["W", 0.1577, 0.6568, 0.0563], ["S", 0.8244, 0.3224, 0.9977], ["S", 0.8244, 0.3226, 0.1151], ["W", 0.3243, 0.9889, 0.0567], ["S", 0.9908, 0.6561, 0.9983], ["S", 0.9915, 0.6557, 0.1153], ["W", 0.1588, 0.1559, 0.0572], ["S", 0.8247, 0.8229, 0.9984], ["S", 0.8242, 0.8225, 0.1157], ["W", 0.3253, 0.4892, 0.0563], ["S", 0.9915, 0.1547, 0.9994], ["S", 0.991, 0.1566, 0.1153], ["W", 0.4907, 0.8222, 0.0568], ["S", 0.1576, 0.489, 0.9979], ["S", 0.1573, 0.4894, 0.1135], ["W", 0.4911, 0.323, 0.0567], ["S", 0.1568, 0.9883, 0.9987], ["S", 0.158, 0.9888, 0.1155], ["W", 0.6575, 0.6558, 0.0569], ["S", 0.324, 0.3218, 0.9981], ["S", 0.3249, 0.3239, 0.1153], ["W", 0.8235, 0.9883, 0.0572], ["S", 0.4914, 0.6562, 0.998], ["S", 0.4901, 0.6554, 0.1154], ["W", 0.6578, 0.1559, 0.0565], ["S", 0.3245, 0.8231, 0.998], ["S", 0.3237, 0.8223, 0.1152], ["W", 0.824, 0.4889, 0.0567], ["S", 0.4908, 0.156, 0.9982], ["S", 0.4908, 0.1559, 0.1151], ["W", 0.9904, 0.822, 0.0571], ["S", 0.6577, 0.4896, 0.9981], ["S", 0.6576, 0.4894, 0.1153], ["W", 0.9899, 0.322, 0.0564], ["S", 0.6582, 0.989, 0.9983], ["S", 0.6572, 0.9895, 0.1154], ["N", 0.8425, 0.8626, 0.2857], ["O", 0.2772, 0.8108, 0.6837], ["O", 0.8391, 0.8101, 0.5947], ["Zr", 0.5102, 0.2426, 0.5609], ["Zr", 0.6206, 0.767, 0.7357], ["Zr", 0.5449, 0.5271, 0.3906], ["Zr", 0.3364, 0.874, 0.3778], ["O", 0.5744, 0.9077, 0.5144], ["O", 0.3609, 0.3363, 0.4194], ["Zr", 0.2934, 0.9371, 0.6222], ["O", 0.5748, 0.6781, 0.5649], ["O", 0.3088, 0.0679, 0.6887], ["O", 0.3371, 0.8009, 0.5813], ["Zr", 0.7445, 0.1386, 0.3747], ["O", 0.7105, 0.8518, 0.7985], ["Zr", 0.0944, 0.5092, 0.3736], ["O", 0.6023, 0.4595, 0.5816], ["O", 0.378, 0.0781, 0.3899], ["O", 0.2308, 0.515, 0.2257], ["O", 0.7779, 0.6275, 0.428], ["Zr", 0.2434, 0.5903, 0.5825], ["O", 0.5656, 0.9757, 0.344], ["Zr", 0.9074, 0.2455, 0.8304], ["Zr", 0.8906, 0.789, 0.665], ["O", 0.5405, 0.5584, 0.7642], ["O", 0.9934, 0.6, 0.4102], ["O", 0.5013, 0.0962, 0.6159], ["Zr", 0.7257, 0.8991, 0.5644], ["O", 0.7304, 0.323, 0.6992], ["O", 0.2146, 0.8304, 0.4442], ["Zr", 0.9598, 0.4497, 0.6718], ["O", 0.3054, 0.4405, 0.5761], ["O", 0.722, 0.2678, 0.5727], ["Zr", 0.3196, 0.5758, 0.2899], ["N", 0.5195, 0.5901, 0.4628], ["N", 0.6667, 0.6472, 0.6793], ["Zr", 0.2055, 0.284, 0.3621], ["O", 0.0226, 0.0395, 0.5515], ["O", 0.8074, 0.5628, 0.782], ["Zr", 0.1924, 0.926, 0.7493], ["Si", 0.2857, 0.2016, 0.6703], ["Zr", 0.3005, 0.4514, 0.4795], ["O", 0.9224, 0.1447, 0.8869], ["O", 0.1347, 0.1817, 0.6449], ["Si", 0.2998, 0.093, 0.8371], ["Zr", 0.1955, 0.2223, 0.5655], ["Zr", 0.3863, 0.3614, 0.7689], ["O", 0.2117, 0.4643, 0.4173], ["O", 0.9942, 0.4495, 0.8383], ["O", 0.7113, 0.1947, 0.815], ["O", 0.1453, 0.5388, 0.7057], ["O", 0.4032, 0.4708, 0.3325], ["Si", 0.9517, 0.9888, 0.3275], ["O", 0.8875, 0.5952, 0.6798], ["Zr", 0.6948, 0.1336, 0.4949], ["Zr", 0.9637, 0.0733, 0.4722], ["O", 0.6544, 0.2107, 0.4284], ["Zr", 0.5084, 0.5465, 0.6253], ["O", 0.1456, 0.9906, 0.8146], ["N", 0.8555, 0.0786, 0.3241], ["O", 0.6122, 0.7412, 0.3734], ["O", 0.8106, 0.925, 0.6967], ["O", 0.1383, 0.8612, 0.3522], ["Zr", 0.6551, 0.8571, 0.3101], ["Zr", 0.018, 0.8541, 0.5479], ["O", 0.4425, 0.8379, 0.4337], ["O", 0.3634, 0.2685, 0.5152], ["O", 0.2256, 0.9258, 0.545], ["O", 0.601, 0.0327, 0.7135], ["Zr", 0.9877, 0.1149, 0.707], ["O", 0.1242, 0.7357, 0.7752], ["O", 0.2181, 0.2139, 0.7295], ["O", 0.3886, 0.0536, 0.7939], ["Zr", 0.0046, 0.7955, 0.4156], ["O", 0.0395, 0.9278, 0.4726], ["O", 0.12, 0.2737, 0.5033], ["O", 0.8892, 0.6429, 0.5272], ["Zr", 0.7915, 0.4404, 0.4245], ["O", 0.5318, 0.3137, 0.755], ["N", 0.253, 0.6795, 0.3379], ["O", 0.1305, 0.3884, 0.3224], ["Si", 0.3019, 0.6789, 0.6971], ["Zr", 0.8731, 0.4535, 0.5458], ["O", 0.4192, 0.3677, 0.6743], ["O", 0.9055, 0.2345, 0.6679], ["N", 0.484, 0.0964, 0.5036], ["O", 0.6584, 0.954, 0.6225], ["O", 0.3276, 0.1731, 0.6071], ["O", 0.8708, 0.3553, 0.3686], ["O", 0.7708, 0.8252, 0.495], ["O", 0.419, 0.7227, 0.74], ["Zr", 0.6152, 0.8216, 0.4457], ["Zr", 0.3554, 0.868, 0.5029], ["Zr", 0.6719, 0.6004, 0.5127], ["O", 0.0311, 0.9295, 0.7163], ["Zr", 0.5856, 0.1599, 0.7604], ["Zr", 0.9782, 0.6174, 0.8225], ["O", 0.0585, 0.1814, 0.4115], ["O", 0.2716, 0.6134, 0.5084], ["O", 0.978, 0.1997, 0.7697], ["Zr", 0.6843, 0.1289, 0.6483], ["O", 0.8363, 0.0979, 0.5322], ["N", 0.7669, 0.0407, 0.4359], ["O", 0.3188, 0.0452, 0.8925], ["O", 0.9273, 0.9078, 0.3815], ["O", 0.6044, 0.3825, 0.3874], ["O", 0.9791, 0.7192, 0.8825], ["O", 0.3675, 0.6289, 0.6496], ["O", 0.3467, 0.259, 0.8338], ["O", 0.1198, 0.1, 0.3201], ["O", 0.5074, 0.7369, 0.2659], ["Zr", 0.6944, 0.4949, 0.7217], ["O", 0.8812, 0.3667, 0.4836], ["O", 0.6543, 0.4018, 0.493], ["Zr", 0.4618, 0.2178, 0.441], ["O", 0.0766, 0.8484, 0.6235], ["N", 0.0294, 0.4998, 0.5987], ["H", 0.1558, 0.9526, 0.34], ["H", 0.8939, 0.1457, 0.2942], ["H", 0.2077, 0.5117, 0.1908], ["H", 0.8588, 0.7868, 0.2712], ["H", 0.7677, 0.8508, 0.8255], ["H", 0.0291, 0.8159, 0.893], ["H", 0.9531, 0.1371, 0.9201], ["H", 0.3867, 0.1114, 0.9158]]}, "structure_after_r2scan": {"lattice_angstrom": [[10.97, 0.0, 0.0], [-5.485, 9.5, 0.0], [0.0, 0.0, 26.661]], "sites_fractional": [["W", 0.0881, 0.6081, 0.0691], ["S", 0.7542, 0.2743, 0.0101], ["S", 0.755, 0.2743, 0.128], ["W", 0.2546, 0.9404, 0.0695], ["S", 0.9212, 0.608, 0.0105], ["S", 0.9216, 0.6075, 0.1282], ["W", 0.0888, 0.1079, 0.0694], ["S", 0.7554, 0.7746, 0.0104], ["S", 0.7546, 0.7742, 0.1285], ["W", 0.2552, 0.4413, 0.0691], ["S", 0.9212, 0.1067, 0.0108], ["S", 0.9215, 0.1081, 0.128], ["W", 0.4215, 0.7743, 0.0693], ["S", 0.0882, 0.4414, 0.0101], ["S", 0.0868, 0.44, 0.127], ["W", 0.4215, 0.2749, 0.0695], ["S", 0.0883, 0.941, 0.0107], ["S", 0.0883, 0.9411, 0.1284], ["W", 0.5886, 0.6081, 0.0691], ["S", 0.2551, 0.2743, 0.0104], ["S", 0.2549, 0.2752, 0.1283], ["W", 0.7543, 0.9403, 0.0695], ["S", 0.4218, 0.608, 0.0102], ["S", 0.4223, 0.6078, 0.1278], ["W", 0.5885, 0.1076, 0.0693], ["S", 0.255, 0.7746, 0.0103], ["S", 0.2548, 0.7736, 0.1283], ["W", 0.7549, 0.4411, 0.0692], ["S", 0.4214, 0.1079, 0.0109], ["S", 0.4217, 0.1078, 0.1281], ["W", 0.9213, 0.7743, 0.0695], ["S", 0.5883, 0.4411, 0.0104], ["S", 0.5886, 0.4416, 0.1282], ["W", 0.9208, 0.2741, 0.0687], ["S", 0.5883, 0.9409, 0.0104], ["S", 0.5879, 0.9407, 0.1284], ["N", 0.8622, 0.8631, 0.2925], ["O", 0.302, 0.8278, 0.6799], ["O", 0.8507, 0.7951, 0.5861], ["Zr", 0.5343, 0.2583, 0.5568], ["Zr", 0.6434, 0.7816, 0.731], ["Zr", 0.5638, 0.542, 0.3867], ["Zr", 0.355, 0.8896, 0.3757], ["O", 0.6022, 0.9262, 0.5114], ["O", 0.3774, 0.3477, 0.4151], ["Zr", 0.3148, 0.9537, 0.6193], ["O", 0.5969, 0.6981, 0.5616], ["O", 0.3303, 0.0852, 0.6843], ["O", 0.3471, 0.8131, 0.5756], ["Zr", 0.7633, 0.156, 0.3684], ["O", 0.7342, 0.8665, 0.7945], ["Zr", 0.1147, 0.5221, 0.3725], ["O", 0.6247, 0.4766, 0.5777], ["O", 0.3955, 0.0926, 0.3866], ["O", 0.2379, 0.5416, 0.2223], ["O", 0.801, 0.6458, 0.4193], ["Zr", 0.2624, 0.6015, 0.5777], ["O", 0.5814, 0.9888, 0.3401], ["Zr", 0.9236, 0.2492, 0.8271], ["Zr", 0.9093, 0.7979, 0.6588], ["O", 0.5694, 0.5759, 0.7604], ["O", 0.018, 0.6159, 0.4095], ["O", 0.5221, 0.1079, 0.6107], ["Zr", 0.7698, 0.9248, 0.5578], ["O", 0.7482, 0.3359, 0.6952], ["O", 0.2329, 0.8479, 0.4442], ["Zr", 0.9815, 0.4644, 0.6672], ["O", 0.3179, 0.4445, 0.5706], ["O", 0.7464, 0.2857, 0.5696], ["Zr", 0.3383, 0.5964, 0.2873], ["N", 0.5432, 0.6009, 0.4604], ["N", 0.6867, 0.6604, 0.6748], ["Zr", 0.2248, 0.3045, 0.358], ["O", 0.0237, 0.0401, 0.5573], ["O", 0.8323, 0.5804, 0.7784], ["Zr", 0.213, 0.9389, 0.7438], ["Si", 0.3081, 0.2211, 0.6667], ["Zr", 0.323, 0.4602, 0.4769], ["O", 0.9427, 0.1806, 0.8917], ["O", 0.1563, 0.196, 0.6409], ["Si", 0.3192, 0.1057, 0.8312], ["Zr", 0.2121, 0.2234, 0.5601], ["Zr", 0.4082, 0.3804, 0.7638], ["O", 0.2447, 0.4872, 0.4138], ["O", 0.0176, 0.4542, 0.8256], ["O", 0.7299, 0.2042, 0.8102], ["O", 0.1686, 0.5537, 0.6999], ["O", 0.4206, 0.4874, 0.3285], ["Si", 0.9684, 0.0044, 0.329], ["O", 0.9072, 0.6089, 0.6761], ["Zr", 0.7198, 0.149, 0.4882], ["Zr", 0.9793, 0.084, 0.4577], ["O", 0.6761, 0.228, 0.4232], ["Zr", 0.5314, 0.5639, 0.6204], ["O", 0.1647, 0.9999, 0.8093], ["N", 0.868, 0.087, 0.3172], ["O", 0.6238, 0.7537, 0.3708], ["O", 0.8309, 0.9348, 0.6906], ["O", 0.1498, 0.8737, 0.3519], ["Zr", 0.6715, 0.8685, 0.307], ["Zr", 0.0432, 0.869, 0.5442], ["O", 0.4585, 0.8532, 0.4319], ["O", 0.3895, 0.28, 0.5106], ["O", 0.2561, 0.9646, 0.5436], ["O", 0.618, 0.0459, 0.7069], ["Zr", 0.008, 0.1249, 0.7027], ["O", 0.1489, 0.7483, 0.7687], ["O", 0.2373, 0.2264, 0.7261], ["O", 0.4091, 0.0672, 0.7887], ["Zr", 0.0246, 0.8093, 0.4163], ["O", 0.0682, 0.9527, 0.4713], ["O", 0.1478, 0.2682, 0.4945], ["O", 0.9218, 0.6627, 0.5167], ["Zr", 0.8125, 0.4578, 0.4196], ["O", 0.553, 0.3285, 0.7521], ["N", 0.2715, 0.6959, 0.3367], ["O", 0.1533, 0.4119, 0.3174], ["Si", 0.3251, 0.6945, 0.6923], ["Zr", 0.8948, 0.469, 0.5393], ["O", 0.4389, 0.388, 0.674], ["O", 0.9286, 0.251, 0.6664], ["N", 0.5109, 0.1143, 0.499], ["O", 0.7041, 0.9863, 0.6144], ["O", 0.3591, 0.2038, 0.6049], ["O", 0.8903, 0.3754, 0.3636], ["O", 0.7935, 0.8403, 0.4884], ["O", 0.4406, 0.7347, 0.7356], ["Zr", 0.6283, 0.8322, 0.4432], ["Zr", 0.3805, 0.8926, 0.5006], ["Zr", 0.6978, 0.6204, 0.5109], ["O", 0.0511, 0.9401, 0.7107], ["Zr", 0.6064, 0.1735, 0.755], ["Zr", 0.0063, 0.6267, 0.8161], ["O", 0.0568, 0.2219, 0.4016], ["O", 0.2897, 0.6194, 0.5048], ["O", 0.9895, 0.1895, 0.7686], ["Zr", 0.7079, 0.1482, 0.643], ["O", 0.8696, 0.1167, 0.5202], ["N", 0.7763, 0.0489, 0.4283], ["O", 0.3368, 0.0602, 0.8874], ["O", 0.956, 0.9482, 0.3879], ["O", 0.6219, 0.3968, 0.3839], ["O", 0.0191, 0.7204, 0.8797], ["O", 0.3918, 0.6482, 0.6439], ["O", 0.3637, 0.2709, 0.8274], ["O", 0.1363, 0.1157, 0.3198], ["O", 0.5285, 0.7488, 0.2609], ["Zr", 0.7154, 0.5094, 0.7191], ["O", 0.9027, 0.3784, 0.4783], ["O", 0.6843, 0.4222, 0.4903], ["Zr", 0.4826, 0.2335, 0.4369], ["O", 0.0971, 0.857, 0.6194], ["N", 0.0481, 0.5138, 0.5941], ["H", 0.1712, 0.9653, 0.3385], ["H", 0.9142, 0.1562, 0.2884], ["H", 0.1425, 0.4665, 0.2204], ["H", 0.8753, 0.7789, 0.2871], ["H", 0.7986, 0.8527, 0.815], ["H", 0.0725, 0.8167, 0.8906], ["H", 0.9227, 0.1419, 0.925], ["H", 0.3868, 0.1309, 0.9123]]}, "definitions": "The barrier for holes is the channel's valence edge less the insulator's, and that for electrons is the insulator's conduction edge less the channel's. By our own rule, the glass's valence edge passes over one filled level for every 20 anions, which in oxides usually puts it 0.2 to 0.7 eV under the highest, and with nitrogen can put it further. Its conduction edge passes over up to as many empty levels that are spread over fewer than ten atoms.", "run_times": ["r²SCAN and HSE06 on the channel in our DFT code, 2 runs (3 to 12 atoms): 22 to 28 s each on 16 vCPUs (AMD EPYC, Intel Xeon).", "melt, quench and vibrations of the glass with PET-MAD, 6 runs (102 atoms): 2,022 to 2,582 s each on 4 vCPUs (AMD EPYC).", "r²SCAN relaxation of the glass in our DFT code, 6 runs (102 atoms): 144 to 319 s each on 16 vCPUs (AMD EPYC, Intel Xeon).", "levels of the glass in our DFT code, once with HSE06 and twice with dielectric-dependent PBE0, 6 runs (102 atoms): 202 to 369 s each on 16 vCPUs (AMD EPYC).", "melt and quench of the film with PET-MAD, 16 runs (125 atoms): 2,022 to 3,255 s each on 4 vCPUs (AMD EPYC).", "relaxation of the sheet on the film with PET-MAD and D3, 16 runs (161 atoms): 455 to 691 s each on 4 vCPUs (AMD EPYC).", "r²SCAN+rVV10 relaxation of the stack in our DFT code, 16 runs (161 atoms): 67 to 342 s each on 16 vCPUs (AMD EPYC, Intel Xeon)."]}